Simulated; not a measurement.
{"formula": "W2Fe3Pt4", "space_group": "C2/m", "property": "relaxed structure and formation energy", "method": {"name": "r²SCAN", "program": "our DFT code", "known_error": "On magnetic metals in our tests, it missed measured formation enthalpies by 0.08 eV per atom and volumes by 2% on average. Its competing phases and elements may have used any of our builds. Put on one zero, their energies agreed within 0.13 meV per atom in nine of ten, but about one magnetic run in fifty ended in another state."}, "notes": ["A learned potential took the relaxation's first steps, and DFT finished it. No distortion of lower symmetry was looked for, except any that an order of spins or orbitals brings, so the crystal may be unstable against one.", "The values with spin–orbit coupling rest on a further run, with no atom moved and the spins started along c. All the others leave it out. In our tests on six compounds, our DFT code and VASP differed by 0.01 eV per atom on average in the coupling's effect on the formation energy.", "The hull is built from a list of measured and predicted phases of these elements, in the same method. Most of those were relaxed by a learned potential and then loosely by DFT, which in a few left the potential's cell as it was.", "In our tests the cohesive energies of 22 transition metals missed by 0.4 eV per atom on average, and a compound carries its elements' errors in proportion.", "The states at the Fermi level are averaged over about 0.1 eV.", "A label such as Fe1 counts that element's sites, in the structure's order.", "The formation energy is relative to bcc W, ferromagnetic bcc Fe and fcc Pt.", "Our list of phases has no other structure of this formula, so none was compared.", "r²SCAN puts the magnetic metals Cr, Fe and Co too low in energy beside many of their compounds, so one that has been made can seem unstable, most of all where that element is among its competing phases. In our tests, the formation energies of CoSb, Co₂P, Zr₂Co, HfCo₂, FeGe, FeSi and Cr₃Si lay about 0.1 to 0.2 eV per atom above measured ones, but those of Pt's alloys with Cr or Fe (CrPt₃, FePt, FePt₃ and Fe₃Pt) lay about as far below.", "r²SCAN can give a metal moments that are too large, or that the real one lacks, and can choose the wrong order."], "values": {"formation_energy_eV_per_atom": -0.193, "energy_above_hull_meV_per_atom": 93, "cohesive_energy_eV_per_atom": 6.04, "band_gap_eV": 0.0, "states_at_fermi_level_per_eV_per_atom": 0.38, "unenhanced_sommerfeld_coefficient_mJ_per_K2_per_mol_of_atoms": 0.9, "density_g_per_cm3": 17.05, "volume_Å3_per_atom": 14.24, "magnetic_order": "ferrimagnetic", "kind_of_order_is_decided_in_this_method": true, "net_moment_μB_per_formula_unit": 7.02, "formation_energy_with_spin_orbit_eV_per_atom": -0.179, "band_gap_with_spin_orbit_eV": 0.0, "states_at_fermi_level_with_spin_orbit_per_eV_per_atom": 0.4, "dimensions_of_bonding": 3, "is_polar": false, "nearest_neighbours_Å": {"W–Fe": 2.61, "Fe–Pt": 2.66, "Pt–Pt": 2.71}, "neighbours": {"W": "5 Fe (1 at 2.61, 2 at 2.64 and 2 at 2.78 Å) and 7 Pt at 2.70 to 2.80 Å [cuboctahedron]", "Fe1": "8 Pt (2 at 2.66 and 6 at 2.74 Å) and 4 W at 2.78 Å [cuboctahedron]", "Fe2": "3 W (1 at 2.61 and 2 at 2.64 Å), 6 Pt at 2.66 to 2.79 Å and 3 Fe (1 at 2.67 and 2 at 2.77 Å) [cuboctahedron]", "Pt1": "6 Fe (3 at 2.66, 1 at 2.68 and 2 at 2.79 Å), 3 W (2 at 2.70 and 1 at 2.73 Å) and 3 Pt (2 at 2.72 and 1 at 2.77 Å) [cuboctahedron]", "Pt2": "4 Pt (2 at 2.71 and 2 at 2.72 Å), 4 Fe (1 at 2.71 and 3 at 2.74 Å) and 4 W (2 at 2.76, 1 at 2.77 and 1 at 2.80 Å) [cuboctahedron]"}, "shortest_distances_of_other_pairs_Å": {"W–W": 3.87}, "lowest_mixture_of_other_formulas": [{"formula": "FePt", "space_group": "P4/mmm", "share_of_atoms": 0.667, "formation_energy_eV_per_atom": -0.341, "structure_is_from": "the Materials Project"}, {"formula": "WPt2", "space_group": "Immm", "share_of_atoms": 0.167, "formation_energy_eV_per_atom": -0.348, "structure_is_from": "the Materials Project"}, {"formula": "W", "share_of_atoms": 0.167}], "energy_above_that_mixture_meV_per_atom": 93}, "structure": {"cell": {"a": 8.717, "b": 3.874, "c": 8.08, "beta": 110.09}, "sites": [["W", "4i", 0.323, 0, 0.7643], ["Fe", "2a", 0, 0, 0], ["Fe", "4i", 0.3369, 0, 0.4466], ["Pt", "4i", 0.0093, 0, 0.3325], ["Pt", "4i", 0.3347, 0, 0.1107]], "relaxed_in": "r²SCAN", "before_relaxation": {"source": "a calculated one from the Alexandria database", "space_group": "C2/m", "cell": {"a": 8.753, "b": 3.868, "c": 8.113, "beta": 109.7}, "sites": [["W", "4i", 0.3246, 0, 0.763], ["Fe", "2a", 0, 0, 0], ["Fe", "4i", 0.3323, 0, 0.4467], ["Pt", "4i", 0.0071, 0, 0.3331], ["Pt", "4i", 0.3346, 0, 0.1103]]}}, "run_times": {"relaxation_and_ground_state": ["The learned potential PET-OMat, first guess at the structure, which DFT may not use (9 atoms): 8 s on 4 vCPUs (AMD EPYC).", "Our DFT code, r²SCAN single point (9 atoms, 72 k-points, spin-polarised): 31 s on 4 vCPUs (AMD EPYC).", "Our DFT code, r²SCAN single point (9 atoms, 384 k-points, spin-polarised, light settings): 23 s on 16 vCPUs (AMD EPYC).", "Our DFT code, r²SCAN relaxation, 3 runs (spin-polarised, 6 steps): from 25 s (9 atoms, 320 k-points) to 64 s (18 atoms, 150 k-points) on 16 vCPUs (AMD EPYC), summing to 2.3 min.", "Our DFT code, r²SCAN single point (9 atoms, 384 k-points, light settings): 16 s on 4 vCPUs (AMD EPYC).", "Our DFT code, r²SCAN single point, 17 runs (spin-polarised): from 8 s (9 atoms, 384 k-points, light settings) to 53 s (18 atoms, 400 k-points) on 16 vCPUs (AMD EPYC), summing to 6.8 min.", "Our DFT code, r²SCAN single point with band energies (9 atoms, 675 k-points, bands at 482 k-points, spin-polarised): 32 s on 16 vCPUs (AMD EPYC).", "Our DFT code, r²SCAN single point with density of states (9 atoms, 144 k-points, 1,152-point k-mesh for the density of states, spin-polarised): 17 s on 16 vCPUs (AMD EPYC).", "Our DFT code, r²SCAN+SOC single point with density of states (9 atoms, 144 k-points, 1,152-point k-mesh for the density of states): 48 s on 16 vCPUs (AMD EPYC).", "Together these used 3.0 vCPU-hours."]}}